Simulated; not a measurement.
{"formula": "Rb3LaAs2O6", "space_group": "P-3m1", "property": "refractive index and optical absorption", "method": {"name": "r²SCAN by independent particles, moved to HSE06's gap, without excitons, local fields, phonons or spin–orbit coupling", "program": "dft", "known_error": "In our tests on 54 crystals with direct gaps over 1.2 eV, it missed the refractive index measured below the gap by 3% on average, while Abbe numbers were about a quarter too high, and absorption near the edge was often only half the measured."}, "notes": ["r²SCAN misplaces the f levels of La, so the transitions from or to them are unreliable.", "Coordinates of k are in the reciprocal axes of the conventional cell.", "The remaining notes are on the crystal's structure and ground state.", "The gap in r²SCAN is typically 20 to 30% too narrow, by our tests."], "structure": {"cell": {"a": 6.096, "c": 7.445}, "sites": [["Rb", "1a", 0, 0, 0], ["Rb", "2d", "1/3", "2/3", 0.3298], ["La", "1b", 0, 0, 0.5], ["As", "2d", "1/3", "2/3", 0.7969], ["O", "6i", 0.1843, 0.8157, 0.6893]], "relaxed_in": "r²SCAN", "starting_structure": "a guess, made by putting other elements into another crystal's structure, and relaxing or resizing it with learned potentials"}, "values": {"refractive_index_at_long_wavelengths": 1.79, "electronic_permittivity": 3.19, "refractive_index_at_589_nm": 1.82, "refractive_index_at_589_nm_by_polarisation": {"across c": 1.85, "along c": 1.77}, "birefringence_at_long_wavelengths": 0.065, "birefringence_at_589_nm": 0.074, "abbe_number": 30, "onset_of_direct_absorption_at_1_per_μm_eV": 5.0, "onset_above_band_gap_eV": 0.19, "onset_of_direct_absorption_at_10_per_μm_eV": 5.03, "direct_absorption_at_589_nm_per_μm": 0, "efficiency_of_an_ideal_solar_cell_0.5_μm_thick_by_direct_absorption_percent": 0.0}, "ground_state": {"method": "r²SCAN", "program": "dft", "energy_above_hull_meV_per_atom": 0, "magnetic_order": "none"}, "notes_on_the_results": {"notes": ["Every transition is moved up by 0.76 eV, which makes the least direct gap 5.00 eV, as in HSE06. The band gap in HSE06 is 4.81 eV, and without phonons nothing is absorbed between the two.", "The transition across r²SCAN's least direct gap, at a point near k = (0.01, 0.4, 0.28), is weak: its Kane energy 2|p|²/m is 0.80 eV, as a mean over polarisations (1.0 across c and 0.38 along c). The first transition at that point whose mean Kane energy is 1 eV or more lies 0.30 eV higher. But absorption is strong just above that gap, so the transition across the least direct gap doesn't describe the edge.", "Up to 12 eV, the mean ε₂, smoothed by 0.1 eV, has peaks of 2.8 at 5.3 eV, 2.2 at 6.2 eV, 3.6 at 7.9 eV and 3.1 at 9.1 eV.", "The onsets share the error of HSE06's gap. In our tests on crystals other than halides to which it gave 4 to 6 eV, HSE06 missed 14 measured band gaps by 0.4 eV on average, nearly always too narrow, and 28 edges of absorption by as much, either way."]}, "run_times": {"this_property": ["HSE06 single point with band energies (12 atoms, 18 k-points, bands at 3 k-points): 29 s on 16 vCPUs (Intel Xeon).", "r²SCAN single point with independent-particle optics (12 atoms, 100 k-points, 111 bands, k·p interpolation between the k-points): 52 s on 4 vCPUs (Intel Xeon).", "r²SCAN single point with independent-particle optics (12 atoms, 100 k-points, 1 k-point for the optics, 37 empty bands): 23 s on 4 vCPUs (Intel Xeon).", "Together these used 13 vCPU-minutes."]}}